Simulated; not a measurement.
{"formula": "K2PtF6", "space_group": "P-3m1", "property": "orbital make-up of the electronic states", "method": {"name": "r²SCAN, with Löwdin's projections of the states", "program": "our DFT code", "known_error": "In our tests on 61 crystals, our DFT code and VASP agreed within 0.05 eV on a centre and 1 point on a share nine times in ten, but another choice of orbitals often changes a share by 10 to 60% of itself, and typically moves a centre by 0.1 eV, or by 0.3 for an early metal's d and 0.7 for a metal's p."}, "notes": ["Our DFT code projects the states on free atoms' orbitals, made orthogonal by Löwdin's method, and our own script averages over energy, so counts and shares are approximate.", "A shell's centre is the mean energy of the middle 80% of its filled states, over all its element's atoms, and its marks are the means around their 10% and 90% points. Its count includes its share of the bonds, so a formally empty shell has one too.", "What a shell has below the lowest energy that is counted, as in the 2s bands of N, O and F, is left out, so its count can be short.", "Energies are from the valence-band top, and states are counted down to −12 eV, or −17 for K 3p. A shell may have gaps between its marks, so its centre is a mean and needn't be a level. Weight in a distant band can pull a mark far out, and the centre too.", "The shares of the highest filled and the lowest empty state are means over any states that are degenerate with them. Those within 0.3 eV can differ, since a flatter band nearby can outweigh that state.", "The rest of the states lies in shells that aren't named, such as most elements' outer s, or in no orbital, as between the atoms. Most metals' empty p shells aren't projected on, so their neighbours' counts and shares take in part of that weight.", "These states are calculated without spin–orbit coupling, which would split Pt 5d.", "The remaining notes are on the crystal's structure and ground state.", "In our tests on compounds of Rh, Ir, Pd, Pt or Au with oxygen or a halogen, the gap in r²SCAN was typically 30 to 50% narrower than HSE06's, which may itself be too wide.", "With spin–orbit coupling a gap in r²SCAN is usually too narrow, so it needn't be nearer the real one than the gap without."], "caution": "The crystal's structure or ground state is in some doubt; see the notes after the results.", "structure": {"cell": {"a": 5.771, "c": 4.57}, "sites": [["K", "2d", "1/3", "2/3", 0.284], ["Pt", "1a", 0, 0, 0], ["F", "6i", 0.1646, 0.8354, 0.7724]], "relaxed_in": "r²SCAN", "starting_structure": "a measured one from the Crystallography Open Database"}, "values": {"filled_shells": {"K 3p": {"electrons_per_atom": 6.0, "centre_eV": -10.91, "lower_mark_eV": -11.0, "upper_mark_eV": -10.8}, "Pt 5d": {"electrons_per_atom": 7.4, "centre_eV": -3.16, "lower_mark_eV": -6.2, "upper_mark_eV": -0.1}, "F 2p": {"electrons_per_atom": 5.6, "centre_eV": -3.28, "lower_mark_eV": -5.7, "upper_mark_eV": -1.4}}, "shares_within_0.3_eV_of_the_valence_band_top_percent": {"Pt 5d": 53, "F 2p": 45, "the rest": 2}, "shares_within_0.3_eV_of_the_conduction_band_bottom_percent": {"Pt 5d": 56, "F 2p": 39, "the rest": 6}, "shares_of_the_highest_filled_state_percent": {"Pt 5d": 50, "F 2p": 49, "the rest": 1}, "shares_of_the_lowest_empty_state_percent": {"Pt 5d": 57, "F 2p": 36, "the rest": 7}}, "ground_state": {"method": "r²SCAN", "program": "our DFT code", "energy_above_hull_meV_per_atom": 0, "magnetic_order": "none"}, "notes_on_the_results": {"notes": ["The highest energy at which K 3p holds most of the states is −10.79 eV, and the next band begins 4.40 eV above that.", "The remaining notes are on the crystal's structure and ground state.", "Only estimates put some other structures of this formula higher, so one may still be lower. They rest partly on a stored DFT result in our DFT code's r²SCAN+rVV10, shifted by a fit to the scale of our DFT code's r²SCAN, and partly on a structure that a learned potential relaxed, and DFT didn't."]}, "run_times": {"this_property": ["Our DFT code, r²SCAN single point with density of states (9 atoms, 150 k-points, 1,452-point k-mesh for the density of states): 7 s on 16 vCPUs (AMD EPYC)."]}}